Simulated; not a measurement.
{"formula": "Sc2OCl3", "space_group": "C2/m", "property": "spin–orbit splittings at the band edges", "method": {"name": "r²SCAN with spin–orbit coupling", "program": "dft", "known_error": "In our tests on 11 semiconductors with no atom heavier than tellurium, r²SCAN's split-off energies were typically 5% under the measured ones (in Carrier and Wei, arXiv:cond-mat/0403409), while its gaps are usually too narrow, and its spin splittings have had only one test against measurement (Sakano et al., arXiv:1205.3005)."}, "notes": ["The bands, and so the gap, were made self-consistent with spin–orbit coupling, with no atom moved.", "The crystal has an inversion, which with time reversal keeps every level twofold, so no band's spins are split.", "Coordinates of k are in the reciprocal axes of the conventional cell."], "caution": "The crystal's structure or ground state is in some doubt; see the notes after the results.", "structure": {"cell": {"a": 15.367, "b": 3.583, "c": 9.934, "beta": 121.83}, "sites": [["Sc", "4i", 0.0784, 0, 0.455], ["Sc", "4i", 0.3665, 0, 0.2139], ["O", "4i", 0.0819, 0, 0.6691], ["Cl", "4i", 0.1663, 0, 0.0143], ["Cl", "4i", 0.2805, 0, 0.3864], ["Cl", "4i", 0.4567, 0, 0.7607]], "relaxed_in": "r²SCAN+rVV10", "starting_structure": "a calculated one from the Alexandria database"}, "values": {"r²SCAN_gap_without_the_coupling_eV": 1.01, "r²SCAN_gap_with_the_coupling_eV": 1.01, "valence_top_at": "near k = (0, 0.45, 0.5)", "conduction_bottom_at": "near k = (0.58, 0, −0.25)", "valence_spin_splitting_meV": 0, "valence_spin_splitting_coefficient_α_eV_Å": 0, "conduction_spin_splitting_meV": 0, "conduction_spin_splitting_coefficient_α_eV_Å": 0}, "ground_state": {"method": "r²SCAN+rVV10", "program": "dft", "energy_above_hull_meV_per_atom": 15, "magnetic_order": "none"}, "notes_on_the_results": {"notes": ["Without the coupling, neither edge is a threefold level that lies clear of the other bands, so no split-off energy is given.", "The remaining notes are on the crystal's structure and ground state.", "At its size, the gap in r²SCAN+rVV10 is typically 20 to 40% too narrow, by our tests, and can be under half the real one."]}, "run_times": {"this_property": ["r²SCAN single point, 2 runs (12 atoms): 9 s (40 k-points) and 20 s (192 k-points) on 4 vCPUs (Intel Xeon).", "r²SCAN single point with band energies (12 atoms, 40 k-points, bands at 90 k-points): 9 s on 16 vCPUs (Intel Xeon).", "r²SCAN single point with band energies (12 atoms, 40 k-points, bands at 62 k-points): 20 s on 4 vCPUs (Intel Xeon).", "r²SCAN+SOC single point with band energies (12 atoms, 40 k-points, with a search for the band edges over many further k-points): 17 s on 16 vCPUs (Intel Xeon).", "Together these used 10 vCPU-minutes."]}}